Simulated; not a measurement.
{"formula": "CuAlTeS", "space_group": "Cc", "property": "Bader charges", "method": {"name": "r²SCAN, with Bader's analysis of the density", "program": "our DFT code", "known_error": "In our tests on over 100 crystals, our DFT code's and VASP's mean charges of an element differed by 0.01 e in the median, and by about 0.3 e at most, in perchlorates, where our DFT code's match a calculation with all the electrons."}, "notes": ["A Bader charge is not an oxidation state: in a salt it's usually smaller, and in an alloy it also counts how the atoms share the space.", "Our own script averages the atoms' charges, and gives any maximum of the density on a bond between two like atoms of a non-metal or metalloid to those atoms.", "The values leave out spin–orbit coupling.", "The remaining notes are on the crystal's structure and ground state.", "r²SCAN puts Cu's and Ag's filled d levels too high, so such a compound's gap is typically 0.6 to 1.1 eV too narrow, and can close."], "values": {"mean_charges_e": {"Cu": 0.39, "Al": 2.17, "Te": -1.13, "S": -1.43}, "mean_basin_volumes_Å3": {"Cu": 15.4, "Al": 6.7, "Te": 39.2, "S": 28.5}}, "structure": {"cell": {"a": 8.003, "b": 8.001, "c": 6.83, "beta": 124.73}, "sites": [["Cu", "4a", 0, 0.1511, 0], ["Al", "4a", 0.0449, 0.3941, 0.4986], ["Te", "4a", 0.148, 0.121, 0.7497], ["S", "4a", 0.15, 0.3788, 0.249]], "relaxed_in": "r²SCAN", "starting_structure": "a calculated one from the Open Quantum Materials Database"}, "ground_state": {"method": "r²SCAN", "program": "our DFT code", "energy_above_hull_meV_per_atom": 45, "magnetic_order": "none"}, "run_times": {"this_property": ["Our DFT code, r²SCAN single point with Bader charges (8 atoms, 245 k-points): 25 s on 4 vCPUs (AMD EPYC)."]}}